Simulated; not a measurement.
{"formula": "Na5BiSe4", "space_group": "Immm", "property": "effective masses", "method": {"name": "r²SCAN+rVV10 without spin–orbit coupling or phonons, as the bare bands' conductivity masses, averaged over each edge's carriers at 300 K", "program": "The DFT code and BoltzTraP2 26.3.1", "known_error": "Without spin–orbit coupling, masses in compounds of Tl, Pb, Bi, Po or At can be far off, and in our tests on two lead chalcogenides were about four times the measured ones or more."}, "notes": ["A carrier's mass is the harmonic mean over directions.", "The distance to the next band is the least at one k-point, among the states within 0.1 eV of the edge.", "Spin–orbit coupling on its heavy atoms can change the masses markedly.", "Values are capped at 50 mₑ. A heavier mass is only rough, and the interpolation's noise can make it far too light.", "Coordinates of k are in the reciprocal axes of the conventional cell.", "The remaining notes are on the crystal's structure and ground state.", "Without spin–orbit coupling, the gap in r²SCAN+rVV10 of a compound of Pb, Bi or Po can be far wider than the real one, as it is in PbTe and Bi₂Te₃.", "With spin–orbit coupling a gap in r²SCAN+rVV10 is usually too narrow, so it needn't be nearer the real one than the gap without."], "values": {"electron_mass_mₑ": 0.33, "electron_masses_by_direction_mₑ": {"along a": 0.15, "along b": 0.44, "along c": 14}, "electron_density_of_states_mass_mₑ": 0.97, "effective_density_of_conduction_states_at_300_K_per_cm3": 2.4e+19, "conduction_bottom_at": "zone-boundary point k = (0, 0.5, 0.5)", "distance_to_the_next_conduction_band_eV": 1.06, "hole_mass_mₑ": 0.92, "hole_masses_by_direction_mₑ": {"along a": 0.5, "along b": 0.79, "along c": "over 50"}, "hole_density_of_states_mass_mₑ": 3.5, "effective_density_of_valence_states_at_300_K_per_cm3": 1.6e+20, "valence_top_at": "near k = (0.17, 0.5, 0)", "distance_to_the_next_valence_band_eV": 0.28}, "structure": {"cell": {"a": 4.394, "b": 7.91, "c": 15.745}, "sites": [["Na", "2a", 0, 0, 0], ["Na", "8l", 0, 0.2276, 0.3243], ["Bi", "2d", 0.5, 0, 0.5], ["Se", "4h", 0, 0.2562, 0.5], ["Se", "4j", 0.5, 0, 0.3052]], "relaxed_in": "r²SCAN+rVV10", "starting_structure": "a calculated one from the Alexandria database"}, "ground_state": {"method": "r²SCAN+rVV10", "program": "dft", "energy_above_hull_meV_per_atom": 67, "magnetic_order": "none"}, "notes_on_the_results": {"notes": ["Holes, whose edge lies at a point near k = (0.17, 0.5, 0): 0.50 mₑ along a, 0.79 along b and 280 along c, with a harmonic mean of 0.92. Their density-of-states mass, with all bands and valleys, is 3.50 mₑ. At the edge's own wavevector, the next band lies 0.49 eV lower. Among the states within 0.1 eV of the edge, that vertical distance falls to about 0.28 eV."]}, "run_times": {"this_property": ["r²SCAN+rVV10 single point with band energies, 2 runs (10 atoms, 40 k-points): 13 s (bands at 1 k-point) and 19 s (bands at 42 k-points) on 4 vCPUs (Intel Xeon).", "r²SCAN+rVV10 single point with band energies, 5 runs (10 atoms, 40 k-points): from 6 s (bands at 261 k-points) to 47 s (bands at 256 k-points) on 16 vCPUs, summing to 2.0 min.", "BoltzTraP2, band interpolation and Boltzmann transport (10 atoms, 4 bands, 748 irreducible k-points): 15 s on 4 vCPUs (AMD EPYC).", "Together these used 35 vCPU-minutes."]}}